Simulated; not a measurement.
{"title": "Next cycle's ligand exchange, on α-cristobalite SiO₂(101) with 4.9 single silanols per nm²: first SiCl₄ binds at O–H and loses Cl as HCl; then H₂O replaces the grafted group's Cl with OH, releasing HCl (three times); and in this step Sn(NMe₂)₄ binds at the grafted group's O–H and loses NMe₂ as HNMe₂", "sort": "next cycle's ligand exchange", "process": "Steps of this sort occur in a precursor's half-cycle of atomic layer deposition. These molecules and this surface are one of many combinations that were calculated for comparison, and need not be a working process.", "equation": "Si–O–H* + Sn(NMe₂)₄ → Si–O–Sn(NMe₂)₃* + HNMe₂", "notation": "A star marks what is bound to the surface. The atoms before a grafted atom count the surface's hydrogens that its ligands have taken, and it may be bonded to more. NMe₂ is dimethylamido.", "surface": "α-cristobalite SiO₂(101) with 4.9 single silanols per nm², carrying the product of O–H* + SiCl₄ → O–SiCl₃* + HCl, and then of O–SiCl₃* + H₂O → O–SiCl₂(OH)* + HCl, and then of O–SiCl₂(OH)* + H₂O → O–SiCl(OH)₂* + HCl, and then of O–SiCl(OH)₂* + H₂O → O–Si(OH)₃* + HCl. Its Si atom is bonded to one O of the face's own", "molecules": ["SiCl₄, silicon tetrachloride", "H₂O, water", "Sn(NMe₂)₄, tetrakis(dimethylamido)tin (TDMASn)", "HNMe₂, dimethylamine"], "series": [{"series": "on α-cristobalite SiO₂(101) with 4.9 single silanols per nm²: first SiCl₄ binds at O–H and loses Cl as HCl; then H₂O replaces the grafted group's Cl with OH, releasing HCl (three times); and in this step M(NMe₂)₄ binds at the grafted group's O–H and loses NMe₂ as HNMe₂", "what_changes": "the central atom M", "here": "Sn"}, {"series": "on α-cristobalite SiO₂(101) with 4.9 single silanols per nm², at a grafted M–OH: Sn(NMe₂)₄ binds at O–H and loses NMe₂ as HNMe₂", "what_changes": "the hydroxide or amide that is grafted beneath", "here": "Si(OH)₃"}], "method": {"slab": "The slab was cut from the bulk crystal, with two sheets of tetrahedra. Its lowest layers are held at the bulk's places, and their cut bonds are capped with H. Its top was annealed with the learned potential PET-MAD-S 1.6, and r²SCAN+rVV10 then chose among several forms. The cell has r²SCAN+rVV10's own lattice constants. For this record DFT relaxed all but the 40 held atoms of the slab's 118 (Si₃₃H₁₈O₆₇), in a periodic cell of 12.86 by 12.86 Å at 99° (1.63 nm²) that is 27.5 Å high. Any DFT that went into making the slab beforehand, as for its lattice constants, was done in our DFT code, another plane-wave PAW code.", "dft": "Plane-wave PAW DFT in VASP 6.6.1, with a cutoff of 500 eV, the Γ point alone, Gaussian smearing of 0.01 eV and a dipole correction. Each gas is one molecule in a box, at the same cutoff. The PAW datasets are VASP's C_GW_new, H_GW, N_GW_new, O_GW_new, Si and Sn_d, whose projectors are applied in real space on slabs. Structures were converged on r²SCAN+rVV10's own forces, to 0.03 eV/Å unless a doubt says otherwise, by our optimiser, in which a learned potential only chooses the next point. Each energy is then a single point from a fresh start, with its total moment held at a whole number. Where a closed shell on a slab had orbitals that polarise easily, or a narrow gap, a start with opposed moments was tried too, and a triplet if that won, if the gap was narrow or, in r²SCAN+rVV10, if one atom had filled and empty levels close together. A molecule with a small gap was tried at other total moments. Other methods began from r²SCAN+rVV10's moments, and on a slab kept an open shell's total. The lowest state is given, and that search can miss a lower one. The values in HSE06-D3(BJ), rev-vdW-DF2 and RPBE are such single points on r²SCAN+rVV10's structures, and not those methods' own minima or saddles. RPBE has no dispersion term, so can put a state that dispersion binds, as it does a large adsorbed molecule, far too high. Short launches in RPBE start each run, seed its spins, and print the charges of r²SCAN+rVV10's orbitals, which they then hold still. Their energies and forces, of which VASP can warn, aren't used.", "search": "Paths were searched with the potential PET-MAD (PET-MAD-S 1.6, learned from r²SCAN without spin), with D3(BJ) added. From 8 choices of reacting atoms it relaxed 224 poses with the bonds half made, tried to climb from 32 of them to saddles, and drove the bonds from 20 other starts, and found 43 paths, repeats included. The choices were of these sorts: at an OH bonded to one Si, with that group's own hydrogen; at an OH bonded to one Si, with the proton of a neighbour, an OH bonded to one Si. A second learned potential made 192 further searches for saddles and relaxed 200 poses of the adsorbed gas. 6 of the lowest paths were then tried in DFT. The record gives one that runs downhill from the gas if there is one, and otherwise the lowest, preferring those without side reactions. Each saddle has a negative curvature in DFT, and was followed down on both sides. A lower path, or another reaction altogether, may exist. Any barrier between the gas and the path's start wasn't searched for in DFT.", "clusters": "A value “on a cluster” is the slab's in HSE06-D3(BJ), plus the named method's less HSE06-D3(BJ)'s on C8H28N4OSiSn, which is cut from each structure around the reacting atoms, with H on its 3 cut bonds. A gas is its own cluster. Those runs are PySCF's, all-electron and scalar-relativistic (X2C), with density fitting and no counterpoise correction. The functionals are in x2c-TZVPPall with added diffuse functions, and the VV10 and rVV10 terms are evaluated on densities that were converged without them. Whatever the cluster leaves out, such as most of a molecule's binding by dispersion, stays the hybrid's. As a test of the cut, the change from r²SCAN+rVV10 to HSE06-D3(BJ) in the barrier differs by 0.01 eV between cluster and slab, or 3% of that value. In six other cases, ωB97M-V's values on a cluster lay a mean 0.07 eV (6%) from its values on the whole slab in our DFT code, mostly binding more, and 0.19 eV (25%) for one adsorption.", "zero_point_terms": "They are harmonic, from the vibrations of 16 atoms at and around the reacting bonds, with all the others held. Each is for r²SCAN+rVV10's own states, and needn't suit a method whose value is between others. None is given for a value whose free molecule isn't wholly among those atoms. DFT's are from central differences of 0.03 Å, which soften the turning of an X–H, so that a free H₂'s or HF's reads up to about 200i cm⁻¹. "}, "known_errors": ["This sort of step missed our check against measurements. Against 4 measured apparent activation energies, of silanes with silica's OH and of water with Al–CH₃, with zero-point terms added, r²SCAN+rVV10 was off by 0.27 eV on average (31% of their mean size), and too low in 2. On the same structures the error was 0.26 eV (30%) in HSE06-D3(BJ), 0.28 eV (33%) in rev-vdW-DF2, 0.48 eV (56%) in RPBE. Of 5 differences over 0.3 eV between those cases, r²SCAN+rVV10 had the right sign in 3, and was off by 0.45 eV (55%) on average. One reference was measured in supercritical CO₂, and one is our slope through two measured rates. No barrier of a metal precursor, or on a nitride, was checked. As a rough test of energies, one molecule's ligand exchanges in r²SCAN+rVV10 released this share of a whole cycle's measured heat, which includes the film's condensation: 72% for Al₂O₃. These checks, and any counts of repeated searches, are from calculations in our DFT code, another code. On our DFT code's structures for 81 cases, VASP's barriers and energies differed from that code's by a mean 0.016 eV in r²SCAN+rVV10 (1.4% of their mean size), by 0.009 eV or less in HSE06-D3(BJ) and RPBE (under 1%), and by 0.031 eV in rev-vdW-DF2 (3%). In the 38 quickest of 64 cases that were repeated whole, r²SCAN+rVV10's values differed by a median 0.013 eV (1%). But three of those searches ended with another path or site, and had values up to fourfold, or 1.5 eV, apart.", "In 97 random steps of this kind, searched with one potential, a second search with twice the tries found a path more than 0.1 eV lower, or one with no barrier, in 16, where barriers averaged 0.9 eV. Three slower ones hadn't ended, and neither search can find a mechanism that wasn't among its routes.", "In our DFT code, a finer k-mesh moved barriers and reaction energies by under 0.01 eV on average (under 1%), and by 0.17 eV at most.", "Energies are electronic ones, extrapolated to no smearing, with no zero-point, thermal or entropy terms and no spin–orbit coupling. They hold for this slab and coverage, and the slab's size wasn't varied for this case."], "reacting_bonds": {"site_and_mechanism": "at an OH bonded to one Si, with that group's own hydrogen", "bonds_to_form": ["H116–N121", "Sn119–O114"], "bonds_to_break": ["O114–H116"], "bonds_free_to_break_or_stay": ["Sn119–N121"]}, "outcome": "One saddle was found on the path. The path's largest rise is from the path's end to the products apart.", "values": [{"quantity": "barrier", "definition": "The energy of the saddle less that of the adsorbed complex. The path itself starts 0.11 eV above the latter, and no barrier between those two was calculated.", "eV": {"r²SCAN+rVV10": 0.27, "HSE06-D3(BJ)": 0.43, "rev-vdW-DF2": 0.31, "RPBE": 0.62, "ωB97M-V on a cluster": 0.45}, "agreement": "The slab's 3 methods with dispersion span 0.16 eV, or 59% of r²SCAN+rVV10's value.", "zero_point_term_to_add_eV": {"r²SCAN+rVV10": -0.1}}, {"quantity": "saddle's energy from the gas", "definition": "The energy of the saddle less that of the reactants apart. It's negative where the saddle lies below the gas's level.", "eV": {"r²SCAN+rVV10": -1.24, "HSE06-D3(BJ)": -1.06, "rev-vdW-DF2": -1.14, "RPBE": 0.48, "ωB97M-V on a cluster": -1.03}, "agreement": "The slab's 3 methods with dispersion agree on the sign, and span 0.18 eV, or 15% of r²SCAN+rVV10's value. RPBE, without dispersion, has the opposite sign to r²SCAN+rVV10."}, {"quantity": "reverse barrier", "definition": "The energy of the saddle less that of the path's end.", "eV": {"r²SCAN+rVV10": 0.87, "HSE06-D3(BJ)": 0.83, "rev-vdW-DF2": 0.77, "RPBE": 0.67, "ωB97M-V on a cluster": 0.96}, "agreement": "The slab's 3 methods with dispersion span 0.10 eV, or 11% of r²SCAN+rVV10's value.", "zero_point_term_to_add_eV": {"r²SCAN+rVV10": -0.17}}, {"quantity": "largest rise", "definition": "Each method's own largest rise from one state to a later one, between the reactants and the products, among the states that it calculated. In r²SCAN+rVV10 it's from the path's end to the products apart.", "eV": {"r²SCAN+rVV10": 0.89, "HSE06-D3(BJ)": 0.65, "rev-vdW-DF2": 0.76, "RPBE": 0.62, "ωB97M-V on a cluster": 0.76}, "agreement": "The slab's 3 methods with dispersion span 0.24 eV, or 27% of r²SCAN+rVV10's value.", "zero_point_term_to_add_eV": {"r²SCAN+rVV10": -0.11}}, {"quantity": "adsorption energy", "definition": "The energy of the adsorbed complex less that of the reactants apart. It's negative where the gas binds, before it reacts. Only places near the reacting sites were searched.", "eV": {"r²SCAN+rVV10": -1.5, "HSE06-D3(BJ)": -1.49, "rev-vdW-DF2": -1.45, "RPBE": -0.14, "ωB97M-V on a cluster": -1.48}, "agreement": "The slab's 3 methods with dispersion agree on the sign, and span 0.05 eV, or 3% of r²SCAN+rVV10's value. RPBE, without dispersion, has the same sign as r²SCAN+rVV10."}, {"quantity": "reaction energy", "definition": "The energy of the products apart less that of the reactants apart. It's negative where the step releases energy. The surface after was relaxed from this path's end, and may not be in its lowest form.", "eV": {"r²SCAN+rVV10": -1.21, "HSE06-D3(BJ)": -1.24, "rev-vdW-DF2": -1.16, "RPBE": -0.52, "ωB97M-V on a cluster": -1.23}, "agreement": "The slab's 3 methods with dispersion agree on the sign, and span 0.08 eV, or 7% of r²SCAN+rVV10's value. RPBE, without dispersion, has the same sign as r²SCAN+rVV10."}, {"quantity": "reaction energy to the lowest product found", "definition": "The same equation's energy, to the lowest product of a separate search over sites and conformers, which a learned potential proposed and DFT relaxed. No path to that product was calculated. This case's series take this value. Its route or site, before it relaxed: at an OH bonded to one Si, with the proton of a neighbour, an OH bonded to one Si. In it O111 is bonded to H116 and Si110; O114 is bonded to Si110 and Sn119; H116 is bonded to O111; Sn119 is bonded to O114, N121, N139 and N148.", "eV": {"r²SCAN+rVV10": -1.48, "HSE06-D3(BJ)": -1.51, "rev-vdW-DF2": -1.43, "RPBE": -0.74}, "agreement": "The slab's 3 methods with dispersion agree on the sign, and span 0.08 eV, or 5% of r²SCAN+rVV10's value. RPBE, without dispersion, has the same sign as r²SCAN+rVV10."}, {"quantity": "reaction energy before anything leaves", "definition": "The energy of the path's end less that of the reactants apart.", "eV": {"r²SCAN+rVV10": -2.1, "HSE06-D3(BJ)": -1.89, "rev-vdW-DF2": -1.91, "RPBE": -0.19, "ωB97M-V on a cluster": -1.99}, "agreement": "The slab's 3 methods with dispersion agree on the sign, and span 0.21 eV, or 10% of r²SCAN+rVV10's value. RPBE, without dispersion, has the same sign as r²SCAN+rVV10."}, {"quantity": "desorption energy of what leaves", "definition": "The energy of the products apart less that of the path's end. It includes the surface's relaxation afterwards, and no barrier to it was searched for.", "eV": {"r²SCAN+rVV10": 0.89, "HSE06-D3(BJ)": 0.65, "rev-vdW-DF2": 0.76, "RPBE": -0.32, "ωB97M-V on a cluster": 0.76}, "agreement": "The slab's 3 methods with dispersion agree on the sign, and span 0.24 eV, or 27% of r²SCAN+rVV10's value. RPBE, without dispersion, has the opposite sign to r²SCAN+rVV10.", "zero_point_term_to_add_eV": {"r²SCAN+rVV10": -0.11}}], "rate_constants": {"about": "log₁₀ of rates in s⁻¹ over one saddle at one site, by harmonic transition-state theory. Each takes its method's energies, and r²SCAN+rVV10's quantum vibrations of the atoms that the zero-point terms cover, with those under 50 cm⁻¹ raised to that. The spread is that of the methods with dispersion. It isn't the whole error, since tunnelling, other paths, anharmonic motion and the other atoms' entropy are left out. None is given where a barrier is too low for the theory, or from a molecule that the method binds by under 3kT. They haven't been checked against measurements, and aren't rates of growth or etching.", "tables": [{"of": "From the adsorbed complex over the saddle. The molecule can desorb instead, so this doesn't rank gases by how readily they react. Another stretch of the step rises by more than this barrier, so the whole step can be slower.", "rates": [{"celsius": 100, "log10_per_second": {"r²SCAN+rVV10": 10.4, "HSE06-D3(BJ)": 8.2, "rev-vdW-DF2": 9.9, "RPBE": 5.7, "ωB97M-V on a cluster": 7.9}, "spread_in_decades": 2.5}, {"celsius": 200, "log10_per_second": {"r²SCAN+rVV10": 10.9, "HSE06-D3(BJ)": 9.2, "rev-vdW-DF2": 10.5, "RPBE": null, "ωB97M-V on a cluster": 9.0}, "spread_in_decades": 1.9}, {"celsius": 300, "log10_per_second": {"r²SCAN+rVV10": 11.3, "HSE06-D3(BJ)": 9.8, "rev-vdW-DF2": 10.9, "RPBE": null, "ωB97M-V on a cluster": 9.6}, "spread_in_decades": 1.7}, {"celsius": 400, "log10_per_second": {"r²SCAN+rVV10": 11.5, "HSE06-D3(BJ)": 10.3, "rev-vdW-DF2": 11.2, "RPBE": null, "ωB97M-V on a cluster": 10.1}, "spread_in_decades": 1.4}]}, {"of": "Backwards from the path's end over the saddle. The molecule can desorb instead, so this doesn't rank gases by how readily they react.", "rates": [{"celsius": 100, "log10_per_second": {"r²SCAN+rVV10": 3.6, "HSE06-D3(BJ)": 4.0, "rev-vdW-DF2": 4.9, "RPBE": null, "ωB97M-V on a cluster": 2.3}, "spread_in_decades": 2.6}, {"celsius": 200, "log10_per_second": {"r²SCAN+rVV10": 5.6, "HSE06-D3(BJ)": 6.0, "rev-vdW-DF2": 6.6, "RPBE": null, "ωB97M-V on a cluster": 4.6}, "spread_in_decades": 2.0}, {"celsius": 300, "log10_per_second": {"r²SCAN+rVV10": 7.0, "HSE06-D3(BJ)": 7.3, "rev-vdW-DF2": 7.8, "RPBE": null, "ωB97M-V on a cluster": 6.1}, "spread_in_decades": 1.7}, {"celsius": 400, "log10_per_second": {"r²SCAN+rVV10": 7.9, "HSE06-D3(BJ)": 8.2, "rev-vdW-DF2": 8.6, "RPBE": null, "ωB97M-V on a cluster": 7.2}, "spread_in_decades": 1.4}]}]}, "notes": ["HSE06-D3(BJ)'s exact exchange is on VASP's coarser grid (PRECFOCK = Fast). "], "states": {"about": "All of these are r²SCAN+rVV10's, unless a key names another method. An atom's number is its place in the cell, and a bonded neighbour is any atom within about 1.3 times the sum of the covalent radii, which at a saddle can be a mere contact. Energies count from the surface before the step, with any arriving gas far away. An imaginary wavenumber is from DFT's curvature along a direction that the optimiser's model gave, so its size is roughly a lower limit. Stiff vibrations are the harmonic ones above 1300 cm⁻¹, of the atoms around the reacting bonds alone. A slab's gap and edges are those of the whole thin slab at its k-points, surface states and underside included, so they aren't the material's own. Where a molecule has no bound empty level, its LUMO is a state of its box. The dipole is the whole cell's, and is positive where its positive end is on top. Bader's charges are from VASP's smooth valence density, in basins that critic2 found, and in tests lay up to 0.23 e from those of our DFT code (about 6% of Si's, and 10% of H's). ", "in_order": [{"state": "the surface before the step", "is": "a minimum", "lengths_Å": {"O114–H116": 0.98}, "stiff_vibrations_per_cm": [3429], "bonded_neighbours_Å": {"O114": "H116 0.98, Si110 1.63", "H116": "O114 0.98"}, "bader_charges_e": {"O114": -1.51, "H116": 0.7}, "gap_eV": {"r²SCAN+rVV10": 6.56, "HSE06-D3(BJ)": 7.65}, "band_edges_from_the_vacuum_eV": {"r²SCAN+rVV10": {"highest_filled": -7.95, "lowest_empty": -1.39}, "HSE06-D3(BJ)": {"highest_filled": -8.9, "lowest_empty": -1.25}}, "dipole_e_Å": 0.06}, {"state": "the arriving gas", "is": "a molecule of SnC₈H₂₄N₄", "lengths_Å": {"Sn119–N121": 2.04}, "bonded_neighbours_Å": {"Sn119": "N121 2.04, N148 2.04, N130 2.04, N139 2.04", "N121": "C122 1.45, C120 1.45, Sn119 2.04"}, "bader_charges_e": {"Sn119": 2.08, "N121": -1.27}, "homo_lumo_gap_eV": {"r²SCAN+rVV10": 3.87, "HSE06-D3(BJ)": 4.81}}, {"state": "the adsorbed complex", "is": "a minimum off the path, the lowest that was found with the gas whole, which may lie at another site", "energy_eV": -1.5, "lengths_Å": {"Sn119–N121": 2.08, "N130–H109": 1.57, "N121–H118": 1.64}, "bonded_neighbours_Å": {"H109": "O106 1.04", "H118": "O117 1.02", "Sn119": "N148 2.02, N139 2.02, N121 2.08, N130 2.08", "N121": "C122 1.47, C120 1.47, Sn119 2.08", "N130": "C131 1.47, C129 1.47, Sn119 2.08"}, "bader_charges_e": {"H109": 0.66, "H118": 0.68, "Sn119": 2.06, "N121": -1.25, "N130": -1.23, "sum over the atoms from the gas": 0.2}, "gap_eV": {"r²SCAN+rVV10": 3.69, "HSE06-D3(BJ)": 4.77}, "dipole_e_Å": 0.38}, {"state": "the path's start", "is": "a minimum", "energy_eV": -1.39, "lengths_Å": {"H116–N121": 2.55, "Sn119–O114": 2.68, "O114–H116": 0.98, "Sn119–N121": 2.01}}, {"state": "the saddle", "is": "a saddle", "energy_eV": -1.24, "lengths_Å": {"H116–N121": 1.38, "Sn119–O114": 2.51, "O114–H116": 1.15, "Sn119–N121": 2.11}, "angles_deg": {"O114–H116–N121": 148, "Sn119–N121–H116": 81, "H116–O114–Sn119": 67, "N121–Sn119–O114": 63}, "imaginary_wavenumber_per_cm": 564, "bonded_neighbours_Å": {"O114": "H116 1.15, Si110 1.62, Sn119 2.51", "H116": "O114 1.15", "Sn119": "N139 2.05, N130 2.07, N148 2.08, N121 2.11, O114 2.51", "N121": "C122 1.46, C120 1.46, Sn119 2.11"}, "bader_charges_e": {"O114": -1.5, "H116": 0.6, "Sn119": 2.11, "N121": -1.25}, "gap_eV": {"r²SCAN+rVV10": 3.48, "HSE06-D3(BJ)": 4.54}, "dipole_e_Å": 0.73}, {"state": "the path's end", "is": "a minimum", "energy_eV": -2.1, "lengths_Å": {"H116–N121": 1.03, "Sn119–O114": 2.04, "O114–H116": 2.24, "Sn119–N121": 2.31}, "bonded_neighbours_Å": {"O114": "Si110 1.60, Sn119 2.04", "H116": "N121 1.03", "Sn119": "O114 2.04, N139 2.07, N130 2.09, N148 2.11, N121 2.31", "N121": "H116 1.03, C122 1.47, C120 1.48, Sn119 2.31"}, "bader_charges_e": {"O114": -1.48, "H116": 0.52, "Sn119": 2.21, "N121": -1.21}, "gap_eV": {"r²SCAN+rVV10": 3.31, "HSE06-D3(BJ)": 4.32}, "dipole_e_Å": 0.61}, {"state": "the surface after the step", "is": "a minimum", "lengths_Å": {"Sn119–O114": 1.95}, "bonded_neighbours_Å": {"O114": "Si110 1.61, Sn119 1.95", "Sn119": "O114 1.95, N139 2.01, N130 2.06, N148 2.07"}, "bader_charges_e": {"O114": -1.45, "Sn119": 2.15}, "gap_eV": {"r²SCAN+rVV10": 3.58, "HSE06-D3(BJ)": 4.64}, "band_edges_from_the_vacuum_eV": {"r²SCAN+rVV10": {"highest_filled": -5.27, "lowest_empty": -1.69}, "HSE06-D3(BJ)": {"highest_filled": -5.96, "lowest_empty": -1.32}}, "dipole_e_Å": 0.67}, {"state": "the leaving gas", "is": "a molecule of C₂H₇N", "lengths_Å": {"H116–N121": 1.01}, "bonded_neighbours_Å": {"H116": "N121 1.01", "N121": "H116 1.01, C122 1.45, C120 1.45"}, "bader_charges_e": {"H116": 0.39, "N121": -1.14}, "homo_lumo_gap_eV": {"r²SCAN+rVV10": 5.13, "HSE06-D3(BJ)": 5.61}}]}, "structures": {"about": "Positions in Å of the reacting groups and the atoms that hold them, with the vacuum along +z. The slab is periodic in its plane, so two bonded atoms may be printed a cell apart. The minima and saddles are r²SCAN+rVV10's.", "the path's start": "Si110 1.09 11.81 15.34; O114 -0.25 12.76 15.40; H116 -0.16 13.64 15.00; Sn119 -1.85 13.44 17.44; C120 0.71 15.06 17.55; N121 -0.66 15.03 17.09; C122 -1.25 16.34 16.98; H123 0.82 15.47 18.57; H124 1.32 15.67 16.88; H125 1.14 14.05 17.55; H126 -2.29 16.28 16.64; H127 -0.70 16.94 16.24; H128 -1.25 16.91 17.93; C129 -4.51 13.94 16.10; N130 -3.22 13.26 15.89; C131 -3.43 11.94 15.30; H132 -4.37 14.87 16.66; H133 -5.23 13.32 16.64; H134 -4.95 14.17 15.12; H135 -3.99 12.04 14.36; H136 -2.47 11.47 15.08; H137 -4.02 11.27 15.95; C138 -2.51 14.89 20.03; N139 -3.05 14.07 18.98; C140 -4.13 13.23 19.44; H141 -2.17 14.30 20.91; H142 -1.65 15.47 19.67; H143 -3.26 15.61 20.40; H144 -3.85 12.58 20.29; H145 -4.49 12.58 18.64; H146 -4.99 13.84 19.77; C147 -0.49 11.92 19.54; N148 -0.94 11.69 18.16; C149 -1.80 10.50 18.10; H150 0.14 12.81 19.60; H151 0.11 11.06 19.88; H152 -1.33 12.05 20.25; H153 -2.07 10.28 17.07; H154 -2.72 10.60 18.70; H155 -1.24 9.64 18.49", "the saddle": "Si110 1.08 11.73 15.37; O114 -0.30 12.57 15.47; H116 -0.24 13.65 15.87; Sn119 -1.88 13.00 17.38; C120 0.75 14.60 17.67; N121 -0.50 14.52 16.91; C122 -1.06 15.83 16.62; H123 0.60 15.07 18.66; H124 1.47 15.19 17.11; H125 1.17 13.60 17.82; H126 -2.01 15.73 16.10; H127 -0.37 16.39 15.98; H128 -1.23 16.42 17.54; C129 -4.52 13.89 16.21; N130 -3.30 13.15 15.88; C131 -3.62 11.91 15.17; H132 -4.28 14.78 16.80; H133 -5.25 13.29 16.77; H134 -5.00 14.20 15.27; H135 -4.21 12.15 14.27; H136 -2.71 11.41 14.85; H137 -4.22 11.21 15.77; C138 -2.24 14.65 19.97; N139 -2.87 13.79 18.99; C140 -3.98 13.05 19.53; H141 -1.85 14.09 20.84; H142 -1.42 15.21 19.53; H143 -2.97 15.38 20.36; H144 -3.72 12.48 20.44; H145 -4.38 12.34 18.80; H146 -4.81 13.73 19.81; C147 -1.26 10.91 19.42; N148 -1.17 11.13 17.98; C149 -1.69 9.97 17.25; H150 -0.95 11.81 19.97; H151 -0.59 10.09 19.71; H152 -2.27 10.65 19.76; H153 -1.56 10.11 16.17; H154 -2.75 9.76 17.46; H155 -1.10 9.08 17.53", "the path's end": "Si110 1.12 11.70 15.40; O114 -0.27 12.49 15.55; H116 -0.36 14.72 15.70; Sn119 -1.54 12.84 17.10; C120 0.81 15.07 17.29; N121 -0.53 14.87 16.70; C122 -1.36 16.08 16.84; H123 0.72 15.34 18.34; H124 1.33 15.88 16.76; H125 1.40 14.16 17.19; H126 -2.30 15.94 16.30; H127 -0.84 16.95 16.43; H128 -1.59 16.25 17.90; C129 -4.33 13.95 16.40; N130 -3.20 13.18 15.89; C131 -3.69 11.98 15.18; H132 -3.99 14.71 17.11; H133 -5.07 13.32 16.92; H134 -4.85 14.44 15.57; H135 -4.36 12.28 14.36; H136 -2.85 11.44 14.75; H137 -4.25 11.31 15.84; C138 -1.52 14.24 19.95; N139 -2.26 13.61 18.88; C140 -3.43 12.92 19.40; H141 -1.17 13.52 20.72; H142 -0.64 14.76 19.57; H143 -2.14 14.98 20.46; H144 -3.20 12.28 20.27; H145 -3.88 12.28 18.64; H146 -4.20 13.64 19.72; C147 -1.38 10.47 19.08; N148 -1.19 10.84 17.69; C149 -1.64 9.77 16.80; H150 -1.10 11.29 19.75; H151 -0.74 9.61 19.33; H152 -2.42 10.18 19.32; H153 -1.44 10.03 15.76; H154 -2.71 9.55 16.90; H155 -1.08 8.85 17.01"}, "run_times": ["search for the lowest product with the learned potential PET-MAD and D3(BJ), 5 runs (117 to 155 atoms): 488 to 822 s each on 16 vCPUs (AMD EPYC, Intel Xeon).", "first guesses at the step's saddles with the learned potential PET-MAD and D3(BJ), 5 runs (117 to 155 atoms): 446 to 953 s each on 16 vCPUs (AMD EPYC, Intel Xeon).", "relaxations with a learned potential, and not DFT, 6 runs (115 to 155 atoms): 32 to 102 s each on one shared H100.", "checks of the proposed structures with the learned potential PET-MAD and D3(BJ), 6 runs (117 to 155 atoms): 29 to 477 s each on 8 vCPUs (AMD EPYC, Intel Xeon).", "search for the step's paths with the learned potential PET-MAD and D3(BJ) (155 atoms): 8,151 s on 16 vCPUs (AMD EPYC).", "searches for saddles and their ends with a learned potential, and not DFT, 3 runs (155 atoms): 62 to 350 s each on one shared H100.", "single points of a molecule or a capped cluster in HSE06-D3(BJ), ωB97M-V, r²SCAN+rVV10, in a triple-zeta basis, in PySCF, 2 runs (6 to 10 atoms): 23 to 35 s each on 8 vCPUs (AMD EPYC, Intel Xeon).", "single points of a molecule or a capped cluster in HSE06-D3(BJ), ωB97M-V, r²SCAN+rVV10, in a triple-zeta basis, in PySCF, 5 runs (33 to 43 atoms): 384 to 754 s each on 16 vCPUs (Intel Xeon)."]}